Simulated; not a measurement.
{"formula": "ScAs", "space_group": "Fm-3m", "property": "relaxed structure and formation energy", "method": {"name": "r²SCAN", "program": "dft", "known_error": "On compounds other than oxides and halides in our tests, it missed measured formation enthalpies by 0.06 eV per atom and volumes by 1.6% on average. Its competing phases and elements may have used one too. Put on one zero, their energies agreed within 0.13 meV per atom in nine of ten, but about one magnetic run in fifty ended in another state."}, "notes": ["A learned potential took the relaxation's first steps, and DFT finished it. No distortion of lower symmetry was looked for, except any that an order of spins or orbitals brings, so the crystal may be unstable against one.", "The hull is built from a list of measured and predicted phases of these elements, in the same method. Most of those were relaxed by a learned potential and then loosely by DFT, which in a few left the potential's cell as it was.", "In our tests the cohesive energies of 22 transition metals missed by 0.4 eV per atom on average, and a compound carries its elements' errors in proportion.", "The states at the Fermi level are averaged over about 0.1 eV.", "Our list of phases has no other structure of this formula, so none was compared."], "structure": {"cell": {"a": 5.475}, "sites": [["Sc", "4a", 0, 0, 0], ["As", "4b", 0.5, 0.5, 0.5]], "relaxed_in": "r²SCAN", "before_relaxation": {"source": "a measured one from the Crystallography Open Database", "space_group": "Fm-3m", "cell": {"a": 5.464}, "sites": [["Sc", "4a", 0, 0, 0], ["As", "4b", 0.5, 0.5, 0.5]]}}, "values": {"formation_energy_eV_per_atom": -1.593, "energy_above_hull_meV_per_atom": 0, "cohesive_energy_eV_per_atom": 5.04, "band_gap_eV": 0.0, "states_at_fermi_level_per_eV_per_atom": 0.11, "unenhanced_sommerfeld_coefficient_mJ_per_K2_per_mol_of_atoms": 0.25, "density_g_per_cm3": 4.85, "volume_Å3_per_atom": 20.51, "magnetic_order": "none", "dimensions_of_bonding": 3, "is_polar": false, "nearest_neighbours_Å": {"Sc–As": 2.74}, "neighbours": {"Sc": "6 As at 2.74 Å [ScAs₆ octahedron]", "As": "6 Sc at 2.74 Å"}, "shortest_distances_of_other_pairs_Å": {"Sc–Sc": 3.87}, "lowest_mixture_of_other_formulas": [{"formula": "Sc4As3", "space_group": "I-43d", "share_of_atoms": 0.875, "formation_energy_eV_per_atom": -1.355, "structure_is_from": "OQMD"}, {"formula": "As", "share_of_atoms": 0.125}], "energy_above_that_mixture_meV_per_atom": -408}, "measured": ["Measured at an unlisted temperature: a = 5.464 Å (Acta Chemica Scandinavica A 31, 514, 1977; COD 1527138). The relaxed volume is 0.6% larger.", "The measured enthalpy of formation is −1.39 eV per atom, at 298 K, taken here to be of the form with space group Fm-3m (quoted by Stevanović et al., Physical Review B, 2012).", "A measured enthalpy of formation is usually for about 298 K, and from the elements in their standard states. It includes zero-point motion and the heat that the compound and its elements take up from 0 K, which a calculated formation energy leaves out.", "Measured: band gap 0 eV (metallic, no gap).", "Measured: cohesive energy 227 kcal/mol (six-coordinate structure).", "Measured: cohesive energy 227 kcal/mol, or 4.92 eV per atom (six-coordinate structure).", "Measured: cohesive energy 945 kJ/mol (heats of formation).", "Measured: formation enthalpy -268 kJ/mol (298 K).", "Measured: formation enthalpy -268 kJ/mol (298 K, thermochemical tables).", "Measured: formation enthalpy -272.7 kJ/mol, or -1.413 eV/atom (NaCl type, 298 K).", "Measured: volume 20.39 Å³/atom (diffraction)."], "notes_on_the_results": {"notes": ["Through its 6 As, Sc shares edges with 12 Sc, and corners with 6 Sc (Sc–As–Sc 180°).", "The formation energy is relative to hcp Sc (ferromagnetic in r²SCAN, unlike the real metal; the moments lower that metal by about 40 meV per Sc atom) and black As (not its usual form).", "The relaxed crystal is itself among the listed phases, one from the Materials Project, and the Materials Project or the COD lists a sample in its space group.", "No lower state came from starting with parallel spins.", "Its electrons could fill whole bands, but these overlap the next by at least 1.15 eV."]}, "run_times": {"relaxation_and_ground_state": ["r²SCAN single point, 4 runs (2 atoms): from 4 s (6×6×6 k-mesh, spin-polarised) to 10 s (11×11×11 k-mesh, spin-polarised, light settings) on 4 vCPUs (Intel Xeon), summing to 26 s.", "r²SCAN relaxation, 2 runs (2 atoms, 4 steps): 8 s (13×13×13 k-mesh) and 10 s (17×17×17 k-mesh) on 4 vCPUs (Intel Xeon).", "r²SCAN single point with band energies (2 atoms, 10×10×10 k-mesh, bands at 177 k-points): 9 s on 4 vCPUs (Intel Xeon).", "Together these used 3.5 vCPU-minutes."]}}